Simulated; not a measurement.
{"formula": "Ba4ZnSi3", "space_group": "Pmm2", "property": "Bader charges", "method": {"name": "r²SCAN, with Bader's analysis of the density", "program": "our DFT code", "known_error": "In our tests on over 100 crystals, our DFT code's and VASP's mean charges of an element differed by 0.01 e in the median, and by about 0.3 e at most, in perchlorates, where our DFT code's match a calculation with all the electrons."}, "notes": ["Sites are numbered by element in the order of the structure's list, and are given only where an element's atoms differ by 0.05 e or more.", "A Bader charge is not an oxidation state: in a salt it's usually smaller, and in an alloy it also counts how the atoms share the space.", "Our own script averages the atoms' charges, and gives any maximum of the density on a bond between two like atoms of a non-metal or metalloid to those atoms.", "Electrons between the atoms, as in an electride, count as an atom's unless the density has a maximum there."], "structure": {"cell": {"a": 4.288, "b": 4.946, "c": 12.438}, "sites": [["Ba", "1a", 0, 0, 0], ["Ba", "1b", 0, 0.5, 0.4805], ["Ba", "1c", 0.5, 0, 0.2699], ["Ba", "1d", 0.5, 0.5, 0.7687], ["Zn", "1a", 0, 0, 0.6731], ["Si", "1b", 0, 0.5, 0.1888], ["Si", "1c", 0.5, 0, 0.5668], ["Si", "1d", 0.5, 0.5, 0.0788]], "relaxed_in": "r²SCAN", "starting_structure": "a calculated one from the Alexandria database"}, "values": {"mean_charges_e": {"Ba": 1.11, "Zn": -0.74, "Si": -1.24}, "charges_of_unlike_sites_e": {"Ba1": 1.12, "Ba2": 1.15, "Ba3": 1.12, "Ba4": 1.05, "Si1": -1.13, "Si2": -1.46, "Si3": -1.12}, "mean_basin_volumes_Å3": {"Ba": 32.3, "Zn": 31.4, "Si": 34.4}}, "ground_state": {"method": "r²SCAN", "program": "our DFT code", "energy_above_hull_meV_per_atom": 50, "magnetic_order": "none"}, "run_times": {"this_property": ["Our DFT code, r²SCAN single point with Bader charges (8 atoms, 336 k-points): 35 s on 4 vCPUs (AMD EPYC)."]}}